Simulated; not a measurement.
{"formula": "Rb2ZrF6", "space_group": "P-3m1", "property": "a first look at the phonon spectrum and its stability", "method": {"name": "harmonic phonons in a learned potential, starting from the crystal as relaxed in r²SCAN", "program": "the learned potential PET-MAD", "settings": {"potential": "PET-MAD"}, "run_in": "PET-MAD", "by_quantity": ["standard entropy: PET-MAD, harmonic, on a structure that the potential relaxed and DFT didn't, at 298 K", "heat capacity: PET-MAD, harmonic, at constant volume, on a structure that the potential relaxed and DFT didn't, at 298 K", "highest phonon at Γ without LO–TO splitting: PET-MAD, harmonic, on a structure that the potential relaxed and DFT didn't"], "in_general": "The potential, and not DFT, relaxes the crystal. Force constants come from moving each atom in a supercell. A potential has no electric fields or spins, so the LO–TO splitting is missing. In PET-MAD, 14 of 217 non-magnetic crystals known at room temperature have imaginary modes, and nine in ten of the stable ones' entropies lie within 8% of measured ones (CRC Handbook; Robie and Hemingway, 1995). The potential gives the forces, and no DFT is run. Our own scripts relax the crystal, and find the force constants and frequencies at the calculated wavevectors. phonopy interpolates, and the scripts sum over its modes."}, "notes": ["Harmonic phonons in the learned potential PET-MAD, which learned r²SCAN, from moving each atom in a supercell at least 12 Å across. The potential itself relaxed the crystal, to 17.21 Å³ per atom, and every value here is for that structure, which DFT didn't relax. The potential has no electric fields, so a polar insulator's LO–TO splitting is missing, and the top of its spectrum may be too low.", "Dispersion: every mode's frequency in cm⁻¹ along three lines from Γ, in the reciprocal axes of the conventional cell, up to the wave that doubles the primitive cell. A point with * is interpolated."], "structure": {"cell": {"a": 6.127, "c": 4.768}, "sites": [["Rb", "2d", "1/3", "2/3", 0.302], ["Zr", "1a", 0, 0, 0], ["F", "6i", 0.1592, 0.8408, 0.7694]], "relaxed_in": "r²SCAN", "starting_structure": "a measured one from the Crystallography Open Database"}, "values": {"has_no_imaginary_phonon_by_a_learned_potential": true, "lowest_optical_phonon_at_Γ_(negative_if_imaginary)_by_a_learned_potential_in_cm⁻¹": 43, "highest_phonon_at_Γ_without_the_LO_shift_by_a_learned_potential_in_cm⁻¹": 565, "lowest_phonon_among_the_waves_that_double_the_cell_(negative_if_imaginary)_by_a_learned_potential_in_cm⁻¹": 45, "most_imaginary_phonon_(negative_or_0_if_there_is_none)_by_a_learned_potential_in_cm⁻¹": 0, "top_of_the_phonon_spectrum_by_a_learned_potential_in_cm⁻¹": 581, "mean_phonon_frequency_by_a_learned_potential_in_cm⁻¹": 210, "ratio_of_the_lowest_phonon_gap's_upper_edge_to_its_lower_(1_if_there_is_no_gap)_by_a_learned_potential": 1.8, "zero-point_energy_by_a_learned_potential_in_meV_per_atom": 39.0, "vibrational_entropy_at_298_K_by_a_learned_potential_in_J/(K·mol_of_atoms)": 34.1, "harmonic_heat_capacity_at_298_K_by_a_learned_potential_in_J/(K·mol_of_atoms)": 22.1}, "notes_on_the_results": {"notes": ["Stability: no mode is imaginary at the wavevectors that were calculated, and the interpolation finds none between them, though it can miss a weak instability to a uniform strain.", "At Γ the optical modes are at 43, 69, 79 (×2), 85 (×2), 85, 89 (×2), 147 (×2), 151, 168, 215 (×2), 226 (×2), 249, 455 (×2), 487, 496 (×2) and 565 cm⁻¹. The whole spectrum's top is 581 cm⁻¹.", "On the zone's boundary, where a wave doubles the cell, the lowest mode at each point is 45 cm⁻¹ at M, 45 cm⁻¹ at L and 60 cm⁻¹ at A. The softest has 39% of its kinetic energy on Rb, 31% on F and 30% on Zr, and moves the atoms mostly perpendicular to c.", "Branches, with each element's share of their kinetic energy: 21 from 0 to 253 cm⁻¹ (61% F, 29% Rb, 10% Zr); 6 from 454 to 581 cm⁻¹ (85% F, 14% Zr). The gap between them is 201 cm⁻¹ wide, and the frequency of its upper edge is 1.80 times that of its lower edge.", "The mean frequency is 210 cm⁻¹. By element it is 75 for Rb, 233 for Zr and 251 for F. At 298 K the root-mean-square displacement along one axis, averaged over all directions, is 0.141 Å for Rb, 0.108 Å for Zr and 0.166 Å for F.", "The zero-point energy is 39.0 meV per atom, and the vibrational free energy, with it, is −18 meV per atom at 298 K, −153 at 600 K and −390 at 1000 K. At 298 K the entropy is 34.1 and the heat capacity at constant volume 22.1 J/(K·mol of atoms), which is 89% of 3R. These leave out anharmonicity, thermal expansion and any part of the electrons or spins.", "Along (ζ, 0, 0), ζ = 0: 0 (×3), 43, 69, 78 (×2), 85 (×2), 85, 89 (×2), 147 (×2), 151, 168, 215 (×2), 226 (×2), 249, 455 (×2), 487, 496 (×2), 565; ζ = 1/4*: 30, 32, 55, 58, 68, 70, 75, 77, 84, 93, 93, 108, 144, 149, 158, 163, 211, 220, 226, 235, 250, 455, 459, 483, 497, 523, 574; ζ = 1/2: 45, 49, 60, 63, 66, 67, 75, 89, 93, 97, 100, 102, 139, 151, 160, 166, 213, 221, 237, 240, 245, 455, 465, 477, 498, 559, 575.", "Along (ζ, ζ, 0), ζ = 0: as above; ζ = 1/3*: 54, 58, 62 (×2), 73 (×2), 75, 91 (×2), 95 (×2), 100, 147 (×2), 159, 169, 211 (×2), 243 (×2), 244, 459 (×2), 463, 550 (×2), 558; ζ = 1/2: 45, 49, 60, 63, 66, 67, 75, 89, 93, 97, 100, 102, 139, 151, 160, 166, 213, 221, 237, 240, 245, 455, 465, 477, 498, 559, 575.", "Along (0, 0, ζ), ζ = 0: as above; ζ = 1/4: 34 (×2), 49, 60, 70 (×2), 73, 80 (×2), 90 (×2), 106, 131 (×2), 146, 216, 218 (×2), 232 (×2), 244, 457 (×2), 491 (×2), 559, 571; ζ = 1/2: 60 (×2), 65, 70 (×2), 75 (×2), 76, 85 (×2), 87, 90, 106 (×2), 139, 220 (×2), 226, 233, 236 (×2), 460 (×2), 485 (×2), 554, 562."]}, "run_times": {"this_calculation": ["The learned potential PET-MAD, relaxation, and finite-displacement phonons in a supercell (144 atoms, 54 displacements): 36 s on 4 vCPUs (AMD EPYC).", "phonopy, phonon spectrum and thermal properties from given force constants (9 atoms): 1 s on 4 vCPUs (AMD EPYC).", "phonopy, phonon dispersion from given force constants (9 atoms): 1 s on 4 vCPUs (AMD EPYC).", "Together these used 2.5 vCPU-minutes."]}}